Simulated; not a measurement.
{"formula": "AcAgMo2O8", "space_group": "P-3m1", "property": "Bader charges", "method": {"name": "r²SCAN, with Bader's analysis of the density", "program": "our DFT code", "known_error": "In our tests on over 100 crystals, our DFT code's and VASP's mean charges of an element differed by 0.01 e in the median, and by about 0.3 e at most, in perchlorates, where our DFT code's match a calculation with all the electrons."}, "notes": ["Sites are numbered by element in the order of the structure's list, and are given only where an element's atoms differ by 0.05 e or more.", "A Bader charge is not an oxidation state: in a salt it's usually smaller, and in an alloy it also counts how the atoms share the space.", "Our own script averages the atoms' charges, and gives any maximum of the density on a bond between two like atoms of a non-metal or metalloid to those atoms.", "The values leave out spin–orbit coupling.", "The remaining notes are on the crystal's structure and ground state.", "r²SCAN puts Cu's and Ag's filled d levels too high, so such a compound's gap is typically 0.8 to 1.5 eV too narrow, and can close."], "values": {"mean_charges_e": {"Ag": 0.75, "Ac": 2.42, "Mo": 2.72, "O": -1.08}, "charges_of_unlike_sites_e": {"O1": -0.92, "O2": -1.13}, "mean_basin_volumes_Å3": {"Ag": 19.1, "Ac": 23.7, "Mo": 11.2, "O": 18.1}}, "structure": {"cell": {"a": 6.145, "c": 6.817}, "sites": [["Ag", "1a", 0, 0, 0], ["Ac", "1b", 0, 0, 0.5], ["Mo", "2d", "1/3", "2/3", 0.1699], ["O", "2d", "1/3", "2/3", 0.919], ["O", "6i", 0.1743, 0.8257, 0.2561]], "relaxed_in": "r²SCAN", "starting_structure": "a calculated one from the Alexandria database"}, "ground_state": {"method": "r²SCAN", "program": "our DFT code", "energy_above_hull_meV_per_atom": 80, "magnetic_order": "none"}, "notes_on_the_results": {"notes": ["The basins leave out 6% of the cell, where the density is under 0.001 electrons per bohr³."]}, "run_times": {"this_property": ["Our DFT code, r²SCAN single point with Bader charges (12 atoms, 180 k-points): 21 s on 4 vCPUs (Intel Xeon)."]}}